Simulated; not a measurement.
{"subject": "Segregation of C as an interstitial to the coincidence interface of NiAl(110) with two sheets of graphene", "series": ["Guests as interstitials at the coincidence interface of NiAl(110) with two sheets of graphene, in which the guest changes", "C as an interstitial at the interfaces of NiAl (CsCl type), in which the other material or the faces that meet changes"], "method": "Plane-wave PAW r²SCAN+rVV10, at a cutoff of 480 eV, with no spin–orbit coupling, zero-point energy or entropy. The periodic cell has 188 sites and one guest for every 1.04 nm² of the interface, 8.6 Å from its images. Its size is fixed, and its second interface, whose atoms are held, is 13.7 Å away across the NiAl. The learned potential PET-MAD proposed forms at the interface from 66 starts. r²SCAN+rVV10 relaxed 7 of those forms, mostly the likeliest to be lowest. The perfect crystal, in a cell of 128 sites, was searched likewise. Throughout, the perfect crystal included, the guest is an added atom. It may prefer another sort of site, which isn't compared here. A guest beside a vacancy wasn't tried, and a large one may lie lower there. Nor was it tried on the sites of the C or inside that, where it may lie lower. Relaxations ran to 0.015 eV/Å, looser than the program's default, on 5 k-points with a Gaussian smearing of 0.25 eV. Each energy is a single point on 29 k-points, at a smearing of 0.15 eV, with a search for lower electronic states, extrapolated to no smearing. In those the program solves a few k-points and interpolates to the rest, which isn't its default, and the search's trials take a coarser mesh. The other cells' meshes are about as dense. The other methods are such single points on r²SCAN+rVV10's lowest structures, scaled to their own volume of NiAl: rev-vdW-DF2 (390 eV, lengths × 1.0083) and RPBE+D4 (390 eV, lengths × 0.9979). Neighbours are an element's atoms up to 1.25 times as far as its nearest. A segregation energy is a form's energy less that of the guest's lowest form in the perfect crystal, so a negative one means that the interface binds it. Whether the guest would dissolve or precipitate isn't tested.", "known_errors": "In our tests on 6 cases at interfaces, twice the area moved the lowest segregation energy by 0.04 eV on average (8% of the mean size, and at most 0.11 eV), and the change in the work of separation by 0.07 eV on average (8% of the mean size, and at most 0.18 eV). Harder searches on other potentials found a form over 0.05 eV lower, in the bulk or at the interface, in none of 20 random cases, and on the faces in 4 of 20. None of those tests had a compound wire or SiO2. An added guest in a conducting compound has many forms. ", "lab_check": "Too few measurements could be compared to pass or fail our segregation energies at interfaces. Against the only one, a loosely measured enthalpy at Al's interface with Al₂O₃, r²SCAN bound the guest too weakly, by 57% of the measured size.", "clean_interface": {"method": "r²SCAN+rVV10", "surface_cells_of_wire_and_partner": [9, 20], "angle_between_their_shortest_lattice_vectors_deg": 30.0, "wire_strain_percent": 0, "partner_principal_strains_percent": [0.8, -1.2], "wire_thickness_A": 13.7, "partner_thickness_A": 7.0, "wire_atoms_in_a_full_layer": 18, "wire_atoms_added_at_the_interface": 0, "wires_outer_layers": [{"atoms": 18, "spacing_from_the_partners_first_layer_A": 3.64}], "pairs_across_the_interface": {"Al-C": {"shortest_A": 3.58}, "Ni-C": {"shortest_A": 3.73}}, "work_of_separation_J_m2": 0.39, "work_of_parting_one_layer_within_the_wire_J_m2": 4.08, "found_by": "learned potentials' searches over translations and the number of the wire's formula units, with the lowest forms relaxed in r²SCAN+rVV10. The orientation and termination were chosen, and the interface was kept sharp."}, "in_the_perfect_crystal": [{"form": "interstitial", "r²SCAN+rVV10": {"nearest_site_of_the_clean_cell_A": 1.43, "guest_to_neighbours_A": {"Al": [1.85, 1.85], "Ni": [1.95, 1.95, 1.95, 1.95]}, "guest_Voronoi_volume_A3": 7.0, "largest_move_of_the_host_A": 0.42, "guest_Bader_charge_e": -1.98, "guest_Hirshfeld_moment_muB": 0.0}, "rev-vdW-DF2": {"guest_Hirshfeld_moment_muB": 0.0}, "RPBE+D4": {"guest_Hirshfeld_moment_muB": 0.0}}, {"form": "interstitial", "r²SCAN+rVV10": {"nearest_site_of_the_clean_cell_A": 1.43, "guest_to_neighbours_A": {"Ni": [1.8, 1.8], "Al": [2.03, 2.03, 2.03, 2.03]}, "guest_Voronoi_volume_A3": 7.4, "largest_move_of_the_host_A": 0.37, "guest_Bader_charge_e": -2.45, "guest_Hirshfeld_moment_muB": 0.0, "above_the_lowest_eV": 0.06}}], "at_the_interface": [{"form": "interstitial, 1.4 Å from the plane", "such_places_per_nm2": 0.96, "r²SCAN+rVV10": {"nearest_site_of_the_clean_cell_A": 1.51, "guest_to_neighbours_A": {"Ni": [1.79, 1.79], "Al": [2.05, 2.05, 2.33]}, "guest_Voronoi_volume_A3": 11.4, "largest_move_of_the_host_A": 0.33, "guest_Bader_charge_e": -1.91, "guest_Hirshfeld_moment_muB": 0.0, "segregation_energy_eV": -2.17}, "rev-vdW-DF2": {"guest_Hirshfeld_moment_muB": 0.0}, "RPBE+D4": {"guest_Hirshfeld_moment_muB": 0.0}}, {"form": "interstitial, 1.4 Å from the plane", "such_places_per_nm2": 0.96, "r²SCAN+rVV10": {"nearest_site_of_the_clean_cell_A": 1.51, "guest_to_neighbours_A": {"Ni": [1.79, 1.79], "Al": [2.05, 2.05, 2.33]}, "guest_Voronoi_volume_A3": 11.3, "largest_move_of_the_host_A": 0.34, "guest_Bader_charge_e": -1.91, "guest_Hirshfeld_moment_muB": 0.0, "segregation_energy_eV": -2.17}}, {"form": "interstitial, 1.4 Å from the plane", "such_places_per_nm2": 1.92, "r²SCAN+rVV10": {"nearest_site_of_the_clean_cell_A": 1.51, "guest_to_neighbours_A": {"Ni": [1.79, 1.79], "Al": [2.05, 2.05, 2.33]}, "guest_Voronoi_volume_A3": 11.3, "largest_move_of_the_host_A": 0.33, "guest_Bader_charge_e": -1.91, "guest_Hirshfeld_moment_muB": 0.0, "segregation_energy_eV": -2.17}}, {"form": "interstitial, 1.4 Å from the plane", "such_places_per_nm2": 1.92, "r²SCAN+rVV10": {"nearest_site_of_the_clean_cell_A": 1.51, "guest_to_neighbours_A": {"Ni": [1.79, 1.79], "Al": [2.05, 2.05, 2.33]}, "guest_Voronoi_volume_A3": 11.3, "largest_move_of_the_host_A": 0.34, "guest_Bader_charge_e": -1.92, "guest_Hirshfeld_moment_muB": 0.0, "segregation_energy_eV": -2.16}}, {"form": "interstitial, 1.4 Å from the plane", "such_places_per_nm2": 1.92, "r²SCAN+rVV10": {"nearest_site_of_the_clean_cell_A": 1.51, "guest_to_neighbours_A": {"Ni": [1.79, 1.79], "Al": [2.05, 2.05, 2.33]}, "guest_Voronoi_volume_A3": 11.3, "largest_move_of_the_host_A": 0.33, "guest_Bader_charge_e": -1.92, "guest_Hirshfeld_moment_muB": 0.0, "segregation_energy_eV": -2.15}}, {"form": "interstitial, 1.4 Å from the plane", "such_places_per_nm2": 0.96, "r²SCAN+rVV10": {"nearest_site_of_the_clean_cell_A": 1.51, "guest_to_neighbours_A": {"Ni": [1.79, 1.79], "Al": [2.05, 2.05, 2.32]}, "guest_Voronoi_volume_A3": 11.3, "largest_move_of_the_host_A": 0.33, "guest_Bader_charge_e": -1.92, "guest_Hirshfeld_moment_muB": 0.0, "segregation_energy_eV": -2.14}}], "lowest_form": {"segregation_energy_eV": {"r²SCAN+rVV10": -2.17, "rev-vdW-DF2": -1.83, "RPBE+D4": -1.92}, "agreement": "The methods agree on the sign. In r²SCAN+rVV10, rev-vdW-DF2 and RPBE+D4 the interface binds the guest. They span 0.34 eV, or 16% of the largest."}, "cohesion": {"method": "The cell is parted between its two materials by 13 Å of vacuum, with a dipole correction, and relaxed. The change in the work of separation is the guest's energy on the faces less that in its lowest form at the interface (Rice and Wang's measure), so a positive one strengthens it and a negative one embrittles it. This is ideal brittle parting, with no plasticity, and it matters only as far as the guest gathers there. r²SCAN+rVV10 relaxed 7 of the potential's forms on the faces. The two materials stay joined at the cell's second interface.", "lab_check": "This sort missed its lab check, of the sign of a guest's effect on adhesion. With the guest in the lowest form that counted on either face, r²SCAN (in some cases r²SCAN+rVV10) had the right sign in 12 of 13 cases where it lowers a measured adhesion, and in 6 of 11 where it raises one (3 of 11 before we found values on oxides' faces unsound, and stopped counting them). With the guest kept on the wire's face those were 9 of 13 and 9 of 11. Most of the measurements are loose, and a bare face can be far more reactive than a real one.", "doubts": ["Some of these results are doubtful; see the notes after them."], "with_the_guest_on_the_face_of_the_wire": {"form": "added, 0.3 Å beyond the outermost plane of the face of NiAl", "r²SCAN+rVV10": {"guest_to_neighbours_A": {"Ni": [1.79, 1.79], "Al": [2.05, 2.05, 2.33]}, "largest_move_of_the_host_A": 0.33, "guest_Bader_charge_e": -1.92, "guest_Hirshfeld_moment_muB": 0.0, "change_in_work_function_eV": -0.04, "segregation_energy_eV": -2.12}, "rev-vdW-DF2": {"guest_Hirshfeld_moment_muB": 0.0}, "RPBE+D4": {"guest_Hirshfeld_moment_muB": 0.0}, "change_in_work_of_separation_eV_per_guest": {"r²SCAN+rVV10": 0.05, "rev-vdW-DF2": 0.04, "RPBE+D4": 0.06}, "at_this_coverage": {"r²SCAN+rVV10": {"J_m2": 0.01, "percent_of_the_clean_work": 2.0}}, "agreement": "In RPBE+D4 it raises the work of separation of the interface. In r²SCAN+rVV10 and rev-vdW-DF2 the value is within 0.05 eV of zero. They span 0.02 eV, or 33% of the largest."}, "with_the_guest_on_the_face_of_the_other_material": {"form": "added, 1.8 Å beyond the outermost plane of the face of C", "r²SCAN+rVV10": {"guest_to_neighbours_A": {"C": [1.51, 1.51]}, "largest_move_of_the_host_A": 0.49, "guest_Bader_charge_e": -0.03, "guest_Hirshfeld_moment_muB": 0.26, "change_in_work_function_eV": 0.85, "segregation_energy_eV": 3.46}, "rev-vdW-DF2": {"guest_Hirshfeld_moment_muB": 0.22}, "RPBE+D4": {"guest_Hirshfeld_moment_muB": 0.23}, "change_in_work_of_separation_eV_per_guest": {"r²SCAN+rVV10": 5.63, "rev-vdW-DF2": 5.29, "RPBE+D4": 5.22}, "at_this_coverage": {"r²SCAN+rVV10": {"J_m2": 0.87, "percent_of_the_clean_work": 222.5}}, "agreement": "The methods agree on the sign. In r²SCAN+rVV10, rev-vdW-DF2 and RPBE+D4 it raises the work of this parting, which isn't the easiest. They span 0.41 eV, or 7% of the largest."}, "notes_on_the_results": {"doubts": ["In r²SCAN+rVV10, on the faces, the final single point has forces of up to 0.31 eV/Å, so the form may lie somewhat lower."]}}, "structure": {"about": "The lowest form at the interface, relaxed in r²SCAN+rVV10, in Å, from the guest outwards. The interface is normal to z.", "cell": [[8.573, 0.0, 0.0], [0.0, 12.123, 0.0], [-4.121, 0.0, 20.717]], "atoms": "C 0.00 0.00 0.00; Ni 1.75 0.00 -0.42; Ni -1.75 0.00 -0.41; Al 0.00 2.03 -0.30; Al 0.00 -2.03 -0.30; Al 0.00 0.00 -2.33; C -0.15 0.03 3.24; Ni 1.44 2.01 -2.42; Ni 1.44 -2.01 -2.42; Ni -1.44 -2.01 -2.42; Ni -1.44 2.01 -2.42; C 0.57 -1.18 3.23; C 0.57 1.24 3.23; C -1.57 0.03 3.23; Al 2.92 -2.09 -0.33; Al 2.92 2.09 -0.33; Al -2.92 2.09 -0.33; Al -2.92 -2.09 -0.33; Al 2.89 0.00 -2.48; Al -2.89 0.00 -2.48; C 1.99 -1.18 3.23; C 1.99 1.24 3.23; C -0.15 -2.39 3.23; C -0.15 2.46 3.23; C -2.29 -1.18 3.23; C -2.29 1.24 3.23; C 2.71 0.03 3.23; Ni 1.41 4.03 -0.52; Ni 1.41 -4.03 -0.52; Ni -1.42 4.03 -0.52; Ni -1.42 -4.03 -0.52; C -1.58 -2.39 3.23; Ni 4.28 0.00 -0.53; C -1.58 2.46 3.23; Ni 1.40 0.00 -4.41; Ni -1.41 0.00 -4.41; Al 0.00 4.03 -2.44; Al 0.00 -4.03 -2.44; C 2.71 -2.39 3.23; C 0.57 -3.61 3.23; Al 0.00 -2.02 -4.44; Al 0.00 2.02 -4.44; C 2.71 2.46 3.23; C 0.57 3.67 3.23; C -3.72 -1.18 3.23; C -3.72 1.24 3.23; C 1.99 -3.61 3.23; C 1.99 3.67 3.23; C -2.29 -3.60 3.23; Ni 4.28 -2.04 -2.48; Ni 4.28 2.04 -2.48; C -2.29 3.67 3.23; C -4.44 0.03 3.23; Al 2.85 4.05 -2.44; Al 2.85 -4.05 -2.44; Al -2.85 4.05 -2.44; Al -2.85 -4.05 -2.44; Al 2.85 2.02 -4.47; Al 2.85 -2.02 -4.47; Al -2.85 -2.02 -4.47; Al -2.85 2.02 -4.47; C -0.15 -4.82 3.23; C -0.15 4.88 3.23; Ni 4.28 -4.09 -0.52; Ni 4.29 4.09 -0.52; C -4.44 -2.39 3.23; C -1.57 -4.82 3.23; C -4.44 2.46 3.23; C -1.57 4.88 3.23; Al 0.00 6.06 -0.32; C -3.72 -3.60 3.23; C -3.72 3.67 3.23; Ni 1.42 -4.06 -4.46; Ni 1.42 4.06 -4.46; Ni -1.43 -4.06 -4.46; Ni -1.43 4.06 -4.46; Ni 4.28 0.00 -4.48; C 2.71 -4.82 3.23; C 2.71 4.88 3.23; Al 0.00 0.00 -6.46; Ni 1.41 -6.06 -2.44; Ni -1.42 6.06 -2.44; Al 2.83 6.06 -0.33; Al -2.83 -6.06 -0.32; C 0.65 -1.21 6.56; C 0.65 1.21 6.56; C 1.37 0.00 6.56; C -0.77 -1.21 6.56; C -0.77 1.21 6.56; C -1.49 0.00 6.56; C 0.57 -6.03 3.23; Ni 1.42 -2.02 -6.49; Ni 1.42 2.02 -6.49; Ni -1.42 -2.02 -6.49; Ni -1.42 2.02 -6.49; Al 2.84 0.00 -6.47; Al -2.85 0.00 -6.47; C 1.99 -6.03 3.23; C 1.37 -2.42 6.56; C 1.37 2.43 6.56; C 2.80 0.00 6.56; C -1.49 -2.42 6.56; C -1.49 2.43 6.56; C -2.92 0.00 6.56; C -2.29 -6.03 3.22; C -4.44 -4.82 3.22; C -4.44 4.88 3.22; Ni 4.28 -4.04 -4.45; Ni 4.28 4.04 -4.45; Al 0.00 -6.06 -4.46; C 0.65 -3.64 6.56; C 0.65 3.64 6.56; C 2.79 -2.42 6.56; C 2.79 2.43 6.56; C -0.77 -3.64 6.56; C -0.77 3.64 6.56; C -2.92 -2.42 6.56; C -2.92 2.43 6.56; C -3.63 -1.21 6.56; C -3.63 1.21 6.56; Al 0.00 -4.04 -6.48; Al 0.00 4.04 -6.48; C -3.72 -6.03 3.22; Ni 4.28 6.06 -2.43; Ni 4.28 -2.01 -6.49; Ni 4.28 2.01 -6.49; Al 2.86 -6.06 -4.45; Al -2.86 6.06 -4.45; Al 2.86 -4.04 -6.48; Al 2.86 4.04 -6.48; Al -2.86 -4.04 -6.48; Al -2.86 4.04 -6.48; C 1.37 -4.85 6.57; C 1.37 4.85 6.57; C -1.49 -4.85 6.56; C -1.49 4.85 6.56; C -3.63 -3.64 6.57; C -3.63 3.64 6.57; C -5.06 -1.21 6.56; C -5.06 1.21 6.56; Ni 1.42 0.00 -8.48; Ni -1.43 0.00 -8.48; C 2.80 -4.85 6.57; C 2.80 4.85 6.57; C -2.92 -4.85 6.56; C -2.92 4.85 6.56; Al 0.00 -2.02 -8.51; Al 0.00 2.02 -8.51; C 0.65 -6.06 6.57; C -0.77 -6.06 6.56; Ni 1.43 -6.06 -6.49; Ni -1.44 -6.06 -6.49; C -5.06 -3.64 6.57; C -5.06 3.64 6.57; Al 2.85 -2.02 -8.51; Al 2.85 2.02 -8.51; Ni 4.28 0.00 -8.48; Ni 1.43 -4.04 -8.48; Ni -1.43 -4.04 -8.48; Ni 1.43 4.04 -8.48; Ni -1.43 4.04 -8.48; C -3.63 -6.06 6.56; Ni 4.28 -6.06 -6.48; Al -1.27 0.00 10.12; Al 1.59 0.00 10.12; C -5.06 -6.06 6.57; Ni 4.28 -4.04 -8.48; Ni 4.28 4.04 -8.48; Al 5.71 -2.02 -8.51; Al 0.00 -6.06 -8.51; Al 5.71 2.02 -8.51; Ni 0.16 -2.02 10.30; Ni 0.16 2.02 10.30; Al 2.86 -6.06 -8.51; Ni -2.69 -2.02 10.30; Ni -2.69 2.02 10.30; Al -4.12 0.00 10.12; Al -1.26 -4.04 10.12; Al -1.26 4.04 10.12; Al 1.59 -4.04 10.12; Al 1.59 4.04 10.12; Al -4.12 -4.04 10.12; Al -4.12 4.04 10.12; Ni -5.55 -2.02 10.30; Ni -5.55 2.02 10.30; Al 5.71 -6.06 -8.51; Ni 0.16 -6.06 10.30; Ni -2.70 -6.06 10.30; Ni -5.55 -6.06 10.30"}, "run_times": ["r²SCAN+rVV10 stresses of the perfect crystal, for its lattice, in the DFT code (2 atoms): 11 s on 16 vCPUs (AMD EPYC).", "relaxations with the learned potential PET-MAD, which propose the guest's sites, 4 runs (128 to 188 atoms): 81 to 761 s each on 16 vCPUs (AMD EPYC).", "r²SCAN+rVV10 relaxation, 28 runs (128 to 189 atoms): 98 to 7,860 s each on 8 vCPUs (AMD EPYC, Intel Xeon).", "r²SCAN+rVV10 single point, with a search for lower electronic states, in the DFT code, 11 runs (128 to 189 atoms): 189 to 2,909 s each on 16 vCPUs (AMD EPYC, Intel Xeon).", "rev-vdW-DF2 stresses of the perfect crystal, for its lattice, in the DFT code (2 atoms): 11 s on 16 vCPUs (AMD EPYC).", "rev-vdW-DF2 single point, with a search for lower electronic states, in the DFT code, 4 runs (128 to 189 atoms): 89 to 443 s each on 16 vCPUs (AMD EPYC, Intel Xeon, Intel Xeon 6975P-C).", "RPBE+D4 stresses of the perfect crystal, for its lattice, in the DFT code (2 atoms): 8 s on 16 vCPUs (AMD EPYC).", "RPBE+D4 single point, with a search for lower electronic states, in the DFT code, 4 runs (128 to 189 atoms): 76 to 1,007 s each on 16 vCPUs (AMD EPYC, Intel Xeon).", "rev-vdW-DF2 single point, with a search for lower electronic states, in the DFT code, 2 runs (188 atoms): 20 to 24 s each on one H200.", "RPBE+D4 single point, with a search for lower electronic states, in the DFT code, 2 runs (188 atoms): 18 to 23 s each on one H200.", "r²SCAN+rVV10 single point, with a search for lower electronic states, in the DFT code (188 atoms): 57 s on one H200.", "r²SCAN+rVV10 single point, with a search for lower electronic states, in the DFT code, in which at least one calculation stopped for want of memory (189 atoms): 2,604 s on 16 vCPUs (Intel Xeon).", "r²SCAN+rVV10 single point, with a search for lower electronic states, in the DFT code (189 atoms): 3,116 s on 32 vCPUs (AMD EPYC 9755).", "rev-vdW-DF2 single point, with a search for lower electronic states, in the DFT code (189 atoms): 418 s on 32 vCPUs (AMD EPYC).", "RPBE+D4 single point, with a search for lower electronic states, in the DFT code (189 atoms): 317 s on 32 vCPUs (Intel Xeon)."]}